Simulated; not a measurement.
{"title": "Selective deposition: binding and first reactions of BuCHCH₂ [1-hexene] on methylated amorphous SiO₂ (a model of SiOCH), with 2.8 Si–CH₃ and 1.4 OH per nm²", "notation": "A star marks what is bound to the surface. ·H marks a molecule or ligand that has taken up a hydrogen.", "series": [{"series": "Selective deposition: BuCHCH₂ [1-hexene] on each surface", "what_changes": "the surface"}, {"series": "Selective deposition: each inhibitor on methylated amorphous SiO₂ (a model of SiOCH), with 2.8 Si–CH₃ and 1.4 OH per nm²", "what_changes": "the inhibitor"}], "method": {"slab": "The slab was cut from a glass that the learned potential PET-MAD-S 1.6 quenched from the melt, and that r²SCAN+rVV10 relaxed to zero stress. Its lower part is held, and the cut bonds there are capped with H or OH. That potential chose which silanols to condense, and CH₃ then took the place of four of the six OH that were left. One OH lies in the open, and the other is sheltered, on a Si that also bears a CH₃. r²SCAN+rVV10 relaxed that, and found none of a learned potential's annealed forms lower. For this record DFT relaxed all but the 34 held atoms of the slab's 109 (Si₂₉C₄H₂₀O₅₆), in a periodic cell of 12.05 by 12.04 Å at 91° (1.45 nm²) that is 32.5 Å high.", "dft": "Plane-wave PAW DFT, with a cutoff of 540 eV (around which the plane waves fade out), the Γ point alone, Gaussian smearing of 0.01 eV and a dipole correction. Each gas is one molecule in a box, at the same cutoff. Structures were converged on r²SCAN+rVV10's own forces, to 0.03 eV/Å unless a doubt says otherwise, by our optimiser, in which a learned potential only chooses the next point. Each energy is then a single point with a search for lower electronic states, magnetic ones included. The values in HSE06-D3(BJ), optB88-vdW, rev-vdW-DF2 and ωB97M-V are such single points on r²SCAN+rVV10's structures, and not those methods' own minima or saddles.", "search_for_poses": "Poses of the whole molecule were proposed by the learned potential PET-MAD-S 1.6.0 and another learned potential, from 240 starts and by brief heating. DFT relaxed 6 of the lowest. The bound state is the lowest that stayed whole, of those and of the reactions' own starts, and a lower one may exist.", "search_for_reactions": "The sorts of reaction were chosen by rule, from the molecule's groups and the face's sites. Each was searched with the potential PET-MAD (PET-MAD-S 1.6, learned from r²SCAN without spin), with D3(BJ) added, from many docked starts at a few sites of each kind and from the lowest poses, by climbing from half-made bonds and by driving them. A second search with a learned potential proposed further paths. DFT followed the likeliest paths of the likeliest sorts, going by their tops and by how firmly their products are held. A product is its own path's, and a lower one may lie at another site. A saddle has a negative curvature in DFT, and was followed down on both sides. No barrier was searched for between the gas, the bound state and a path's own start. A lower path, or another reaction altogether, may exist.", "warnings": "The optimiser's points go through the program's interface for dynamics, which can warn of a trajectory's energy whenever the search jumps to an unrelated structure. A real change of electronic state at a given structure shows against its single point, and is then listed as a doubt.", "states": "All of these are r²SCAN+rVV10's, unless a key names another method. An atom's number is its place in the cell, and a bonded neighbour is any atom within about 1.3 times the sum of the covalent radii, which at a saddle can be a mere contact. Energies count from the surface before the step, with any arriving gas far away. An imaginary wavenumber is from DFT's curvature along a direction that the optimiser's model gave, so its size is a lower limit. A slab's gap and edges are those of the whole thin slab at its k-points, surface states and underside included, so they aren't the material's own. Where a molecule has no bound empty level, its LUMO is a state of its box. The dipole is the whole cell's, and is positive where its positive end is on top. Lists of vibrations hold the other atoms still, and so can give a smaller imaginary one. Positions are those of the molecule and the atoms that hold it, with the vacuum along +z."}, "known_errors": ["This method's transition states missed our check against measurements: r²SCAN+rVV10 put 18 of 19, mostly of small molecules on silicon and metals, lower against the gas than experiments do, and was off by 0.38 eV on average (76% of their mean size, or 3.7 decades in a rate at 250 °C), and rev-vdW-DF2 by 0.30 eV (59%). A second check judged r²SCAN+rVV10's mean errors by pass marks that we fixed beforehand. Its measurements are mostly of small molecules, and its desorptions mostly of weakly bound ones, near 200 K. The 55 free-energy barriers to desorption from metals were 22% off, mostly too high, which passes, but is no better than guessing one value for all (rev-vdW-DF2 was 30% off, mostly too low, and misses). Without Au and Ag r²SCAN+rVV10's error is 32%, which would miss. The 31 on bare oxides and graphite were 18% off, which passes (rev-vdW-DF2 was 29% off, and misses). The 20 prefactors of desorption were 1.5 decades off, mostly too high, which only just passes, but is no better than guessing one value for all. The 16 free-energy barriers to a first reaction on metals were 26% off, mostly too low, which misses (rev-vdW-DF2 was 26% off, mostly too low, and misses). The 14 free-energy barriers to a layer's decomposition on metals were 51% off, mostly too high, which misses, and is no better than guessing one value for all (rev-vdW-DF2 was 50% off, and misses). The worst was four times too high, in a perfect layer that left its fragments no free site, and 3 more layers gave no value. The 10 chances that a precursor reacts at a collision were 4.2 decades off, too high in 8, which misses, and is no better than guessing one value for all (rev-vdW-DF2 was 4.0 decades off, too high in 8, and misses). About half of those references are our estimates from the dose that saturates a face, whereas the calculation is for its best site. The 12 chances that H₂ or CH₄ reacts at a collision with a metal were 1.6 decades off, too high in 12, which passes (rev-vdW-DF2 was 1.0 decades off, too high in 10, and passes). The 43 full layers' densities were 27% off, which misses. On metals the outcome was right for 42 of 43 molecules that react on heating, and 18 of 27 that leave whole, which misses. Another 5 of its slowest cases hadn't ended. No rate was checked for a precursor of Mo, Ru or Hf, on a native oxide, or for any precursor on a layer.", "In r²SCAN+rVV10, 39 bound states moved by 0.02 eV on average (1% of the binding), and by 0.2 eV at most. The tops of 34 fastest reactions moved by 0.11 eV (11% of the barrier): four were lower by 0.1 to 0.5 eV, and three were higher, the worst by 0.8 and 1.2 eV. Once a slower reaction's top fell by 0.5 eV, which made it the fastest. Both searches share their potentials and their rules for sites, so they can miss the same path.", "Outside the rates, energies are electronic ones, extrapolated to no smearing, with no zero-point, thermal or entropy terms and no spin–orbit coupling. They hold for this slab and coverage, and the slab's size wasn't varied for this case.", "The face is one ideal slab, without steps, defects or impurities other than any that its description names, and it carries one such molecule in each cell.", "These are calculated steps on ideal slabs, and no forecast of whether or where a film grows, even where the methods agree. A rule that we built on such steps called 22 of 50 published cases of selective deposition rightly (44%), where always saying “no selectivity” gets 25.", "The SiOCH slab may not be in its lowest form. "], "doubts": ["This is one patch of 1.5 nm² of one glass, whose sites differ from each other and from other patches'. It has strained small rings, and hollows about 5 Å deep. Its methyls are all on top, where a real low-k film also has them inside, and often pores."], "binding": {"value": {"quantity": "adsorption energy, which is negative where it binds. With its sign turned it's the barrier to desorption, if none lies in the way of adsorption", "eV": {"r²SCAN+rVV10": -0.67, "HSE06-D3(BJ)": -0.76, "optB88-vdW": -0.86, "rev-vdW-DF2": -0.63, "ωB97M-V": -0.7}, "agreement": "The slab's 5 methods with dispersion agree on the sign, and span 0.23 eV, or 34% of r²SCAN+rVV10's value."}, "relaxed_poses_above_the_lowest_in_r²SCAN+rVV10_eV": "0.00 (it reacted), 0.03 (it reacted), 0.13 (it reacted), 0.42, 0.45, 0.47. These are the relaxations' own energies, before any search for a lower magnetic state.", "held_by": "no bond or hydrogen bond, going by distances", "shortest_distances_Å": {"its C to the face's H": 2.2}, "states": {"the surface alone": {"bonded_neighbours_Å": {"O56": "Si62 1.64, Si41 1.64", "H107": "O106 0.96"}, "bader_charges_e": {"O56": -1.68, "H107": 0.61}, "gap_eV": {"r²SCAN+rVV10": 6.29, "HSE06-D3(BJ)": 7.33}, "band_edges_from_the_vacuum_eV": {"r²SCAN+rVV10": {"highest_filled": -7.73, "lowest_empty": -1.43}, "HSE06-D3(BJ)": {"highest_filled": -8.57, "lowest_empty": -1.24}}, "dipole_e_Å": -0.13}, "the free molecule": {"bonded_neighbours_Å": {"C110": "H116 1.08, H117 1.08, C111 1.33", "H127": "C115 1.09"}, "bader_charges_e": {"C110": -0.05, "H127": -0.02}, "homo_lumo_gap_eV": {"r²SCAN+rVV10": 5.89, "HSE06-D3(BJ)": 6.5}}, "the bound molecule": {"bonded_neighbours_Å": {"O56": "Si62 1.64, Si41 1.64", "H107": "O106 0.97", "C110": "H116 1.08, H117 1.09, C111 1.33", "H127": "C115 1.09"}, "bader_charges_e": {"O56": -1.68, "H107": 0.62, "C110": -0.09, "H127": 0.0, "sum over the atoms from the gas": 0.03}, "gap_eV": {"r²SCAN+rVV10": 5.24, "HSE06-D3(BJ)": 5.99}, "dipole_e_Å": -0.07}}, "vibrations": {"method": "r²SCAN+rVV10, harmonic, with imaginary wavenumbers written as negative", "moving_atoms": "C6H12", "zero_point_energy_less_the_reactants_eV": 0.03, "wavenumbers_per_cm": [3197, 3130, 3118, 3105, 3076, 3046, 3031, 3017, 3006, 2996, 2990, 2983, 1679, 1500, 1493, 1484, 1471, 1462, 1447, 1394, 1384, 1348, 1327, 1325, 1313, 1260, 1236, 1193, 1114, 1076, 1061, 1037, 1019, 945, 936, 923, 846, 835, 747, 650, 501, 389, 310, 267, 243, 183, 136, 116, 80, 77, 70, 46, 35, 27]}, "positions_Å": "Si41 13.34 3.31 11.65; O56 13.72 4.58 12.62; Si62 13.19 6.12 12.74; O106 11.15 0.92 15.88; H107 11.87 0.33 16.15; C110 12.72 -1.13 17.56; C111 13.96 -0.63 17.50; C112 14.43 0.59 18.21; C113 15.30 1.50 17.33; C114 14.56 2.09 16.14; C115 15.42 3.07 15.35; H116 12.46 -2.05 17.05; H117 11.95 -0.66 18.15; H118 14.71 -1.15 16.91; H119 13.58 1.15 18.61; H120 15.03 0.27 19.07; H121 16.17 0.93 16.97; H122 15.70 2.31 17.95; H123 13.65 2.58 16.49; H124 14.23 1.28 15.47; H125 15.76 3.88 16.00; H126 16.30 2.57 14.95; H127 14.88 3.51 14.52"}, "reactions": [{"sort": "addition of the face's O–H across its C=C bond", "equation": "O–H* + BuCHCH₂ → O–(BuCHCH₂·H)*", "reacting_bonds": {"where_the_path's_search_began": "at an OH bonded to one Si, with that group's own hydrogen", "bonds_to_form": ["H107–C110", "C111–O106"], "bonds_to_break": ["O106–H107"]}, "outcome": "One saddle was found on the path.", "values": [{"quantity": "barrier, from the bound molecule to the highest saddle", "eV": {"r²SCAN+rVV10": 1.85, "HSE06-D3(BJ)": 2.0, "optB88-vdW": 1.75, "rev-vdW-DF2": 1.76, "ωB97M-V": 2.03}, "agreement": "The slab's 5 methods with dispersion span 0.28 eV, or 15% of r²SCAN+rVV10's value."}, {"quantity": "energy of the highest saddle, from the reactants apart", "eV": {"r²SCAN+rVV10": 1.18, "HSE06-D3(BJ)": 1.24, "optB88-vdW": 0.89, "rev-vdW-DF2": 1.12, "ωB97M-V": 1.33}, "agreement": "The slab's 5 methods with dispersion agree on the sign, and span 0.44 eV, or 37% of r²SCAN+rVV10's value."}, {"quantity": "reaction energy with all the products on the surface, from the reactants apart", "eV": {"r²SCAN+rVV10": -1.15, "HSE06-D3(BJ)": -1.22, "optB88-vdW": -1.26, "rev-vdW-DF2": -1.04, "ωB97M-V": -1.18}, "agreement": "The slab's 5 methods with dispersion agree on the sign, and span 0.22 eV, or 19% of r²SCAN+rVV10's value."}], "states": [{"state": "the path's start", "is": "a minimum", "energy_eV": -0.62, "lengths_Å": {"H107–C110": 2.22, "C111–O106": 3.14, "O106–H107": 0.97}, "bonded_neighbours_Å": {"O106": "H107 0.97, Si71 1.61", "H107": "O106 0.97", "C110": "H116 1.08, H117 1.09, C111 1.33", "C111": "H118 1.09, C110 1.33, C112 1.49"}, "bader_charges_e": {"O106": -1.48, "H107": 0.62, "C110": -0.08, "C111": -0.04, "sum over the atoms from the gas": 0.04}, "gap_eV": {"r²SCAN+rVV10": 5.39, "HSE06-D3(BJ)": 6.14}, "dipole_e_Å": -0.05}, {"state": "the saddle", "is": "a saddle", "energy_eV": 1.18, "lengths_Å": {"H107–C110": 1.19, "C111–O106": 2.27, "O106–H107": 1.57}, "angles_deg": {"O106–H107–C110": 137, "H107–O106–C111": 52}, "imaginary_wavenumber_per_cm": 895, "bonded_neighbours_Å": {"O106": "Si71 1.58", "H107": "C110 1.19", "C110": "H116 1.09, H117 1.09, H107 1.19, C111 1.41", "C111": "H118 1.09, C110 1.41, C112 1.46"}, "bader_charges_e": {"O106": -1.49, "H107": 0.34, "C110": -0.12, "C111": 0.08, "sum over the atoms from the gas": 0.4}, "gap_eV": {"r²SCAN+rVV10": 3.13, "HSE06-D3(BJ)": 4.28}, "dipole_e_Å": 0.4}, {"state": "the path's end", "is": "a minimum", "energy_eV": -1.15, "lengths_Å": {"H107–C110": 1.09, "C111–O106": 1.43, "O106–H107": 2.64}, "bonded_neighbours_Å": {"O106": "C111 1.43, Si71 1.60", "H107": "C110 1.09", "C110": "H107 1.09, H116 1.09, H117 1.09, C111 1.52", "C111": "H118 1.10, O106 1.43, C110 1.52, C112 1.52"}, "bader_charges_e": {"O106": -1.45, "H107": -0.01, "C110": 0.03, "C111": 0.55, "sum over the atoms from the gas": 0.64}, "gap_eV": {"r²SCAN+rVV10": 5.82, "HSE06-D3(BJ)": 6.81}, "dipole_e_Å": 0.03}], "vibrations_at_its_top": {"method": "r²SCAN+rVV10, harmonic, with imaginary wavenumbers written as negative", "moving_atoms": "C6H13O", "zero_point_energy_less_the_reactants_eV": -0.06, "wavenumbers_per_cm": [3192, 3162, 3105, 3098, 3088, 3084, 3041, 3024, 3016, 3010, 2980, 2947, 2012, 1518, 1499, 1488, 1481, 1470, 1447, 1399, 1387, 1374, 1345, 1338, 1323, 1312, 1280, 1273, 1225, 1164, 1110, 1109, 1068, 1062, 1028, 980, 924, 881, 848, 830, 745, 696, 550, 529, 420, 342, 319, 286, 271, 264, 250, 199, 131, 123, 97, 72, 60, 33, 30, -891]}, "positions_Å": {"the saddle": "Si71 10.36 0.72 14.57; O106 11.19 0.84 15.90; H107 11.53 -0.07 17.13; C110 12.38 -0.13 17.97; C111 13.00 0.92 17.26; C112 14.12 0.72 16.33; C113 14.55 1.94 15.54; C114 15.22 3.00 16.40; C115 15.73 4.18 15.58; H116 11.89 0.12 18.90; H117 12.86 -1.10 17.92; H118 12.68 1.94 17.46; H119 14.96 0.35 16.95; H120 13.86 -0.14 15.70; H121 13.69 2.36 15.02; H122 15.26 1.62 14.77; H123 16.06 2.54 16.94; H124 14.53 3.36 17.17; H125 16.47 3.85 14.85; H126 14.92 4.64 15.02; H127 16.18 4.95 16.21", "the path's end": "Si71 10.31 0.74 14.54; O106 11.05 1.06 15.92; H107 10.57 -0.80 17.72; C110 11.55 -0.90 17.24; C111 12.04 0.45 16.76; C112 13.37 0.36 16.04; C113 13.98 1.68 15.58; C114 14.50 2.57 16.69; C115 15.35 3.71 16.13; H116 12.25 -1.32 17.97; H117 11.46 -1.61 16.41; H118 12.13 1.13 17.61; H119 14.08 -0.17 16.69; H120 13.22 -0.30 15.18; H121 13.25 2.23 14.97; H122 14.82 1.45 14.92; H123 15.11 1.98 17.39; H124 13.67 2.98 17.28; H125 16.21 3.31 15.60; H126 14.78 4.30 15.41; H127 15.70 4.39 16.91"}}, {"sort": "a reaction in which the face's Si–C bond parts", "equation": "BuCHCH₂ → C₆H₁₂(CH₃)*, with what it took from the face in brackets", "reacting_bonds": {"where_the_path's_search_began": "as in a pose that reacted while it was relaxed", "bonds_to_form": ["C110–Si72", "C111–C102"], "bonds_to_break": ["Si72–C102"]}, "outcome": "One saddle was found on the path.", "values": [{"quantity": "barrier, from the bound molecule to the highest saddle", "eV": {"r²SCAN+rVV10": 3.64, "HSE06-D3(BJ)": 3.78, "optB88-vdW": 3.64, "rev-vdW-DF2": 3.51, "ωB97M-V": 3.87}, "agreement": "The slab's 5 methods with dispersion span 0.36 eV, or 10% of r²SCAN+rVV10's value."}, {"quantity": "energy of the highest saddle, from the reactants apart", "eV": {"r²SCAN+rVV10": 2.98, "HSE06-D3(BJ)": 3.01, "optB88-vdW": 2.78, "rev-vdW-DF2": 2.88, "ωB97M-V": 3.17}, "agreement": "The slab's 5 methods with dispersion agree on the sign, and span 0.39 eV, or 13% of r²SCAN+rVV10's value."}, {"quantity": "reaction energy with all the products on the surface, from the reactants apart", "eV": {"r²SCAN+rVV10": -1.14, "HSE06-D3(BJ)": -1.27, "optB88-vdW": -1.23, "rev-vdW-DF2": -1.07, "ωB97M-V": -1.2}, "agreement": "The slab's 5 methods with dispersion agree on the sign, and span 0.20 eV, or 18% of r²SCAN+rVV10's value."}], "notes": ["Where two minima follow each other on the path, the saddle between them wasn't located. They can differ in conformation or in bonding."], "states": [{"state": "the saddle", "is": "a saddle", "energy_eV": 2.98, "lengths_Å": {"C110–Si72": 2.06, "C111–C102": 2.18, "Si72–C102": 2.22}, "angles_deg": {"C102–Si72–C110": 72, "Si72–C102–C111": 85}, "imaginary_wavenumber_per_cm": 709, "bonded_neighbours_Å": {"Si72": "O108 1.66, O70 1.67, O60 1.69, C110 2.06, C102 2.22", "C102": "H105 1.07, H104 1.08, H103 1.09, Si72 2.22", "C110": "H117 1.09, H116 1.09, C111 1.44, Si72 2.06", "C111": "H118 1.08, C110 1.44, C112 1.50"}, "bader_charges_e": {"Si72": 3.05, "C102": -0.4, "C110": -0.47, "C111": -0.01, "sum over the atoms from the gas": -0.28}, "gap_eV": {"r²SCAN+rVV10": 4.25, "HSE06-D3(BJ)": 5.08}, "dipole_e_Å": 0.21}, {"state": "the path's end", "is": "a minimum", "energy_eV": -1.14, "lengths_Å": {"C110–Si72": 1.85, "C111–C102": 1.52, "Si72–C102": 3.48}, "bonded_neighbours_Å": {"Si72": "O60 1.63, O108 1.64, O70 1.64, C110 1.85", "C102": "H104 1.09, H105 1.09, H103 1.09, C111 1.52", "C110": "H117 1.10, H116 1.10, C111 1.54, Si72 1.85", "C111": "H118 1.09, C102 1.52, C112 1.54, C110 1.54"}, "bader_charges_e": {"Si72": 3.23, "C102": 0.04, "C110": -0.77, "C111": 0.1, "sum over the atoms from the gas": -0.7}, "gap_eV": {"r²SCAN+rVV10": 5.74, "HSE06-D3(BJ)": 6.63}, "dipole_e_Å": -0.14}]}], "rates": {"about": "Rates are by transition-state theory, from each named method's energies on r²SCAN+rVV10's structures, with a value for each temperature. The spread is the range of the methods' logarithms. rev-vdW-DF2 and optB88-vdW are close kin, so their agreement shows little. Gases are ideal, with their translation, rigid rotation, symmetry number and spin. Calculated vibrations are r²SCAN+rVV10's harmonic ones, of the whole molecule and of the surface's light atoms that it engages. A small imaginary one counts as real, and any under 50 cm⁻¹ is raised to that. Estimated vibrations come from a rule of ours, which turns a gas's rigid motions into soft vibrations and is fitted to calculated ones, so their prefactors are only typical ones. On 919 calculated states, most of them outside that fit, it misses the free energy's thermal part by 12% on average (about 13-fold in a rate at 280 °C), and by far more with bulky ligands, so it's shifted to match a like calculated state where there is one. Every site is taken to cover 0.2 nm², to match the calculated one, to ignore its neighbours and to trap each molecule that strikes it while it's empty. Desorption follows from that by detailed balance. “At once” marks a constant over kT/h, about 10¹³ s⁻¹, where this theory fails and no spread is given. A reaction's rate is how fast an unreacted site is converted for good, if that were its only reaction. A product can fall back until its by-product leaves, or until a further step uses it up, which is assumed to take a second. Only the time that a site spends unreacted is counted, so a rate can exceed that step's. The rate includes the wait for a molecule, so it can't exceed the collisions, and methods that all reach that limit may still differ on the barrier. Tunnelling, other conformers and a weakly bound molecule's free gliding are left out, so the spread isn't the whole error. These are single steps on an ideal face, and not rates of growth.", "celsius": [150, 250, 350, 450], "gas_pressure_Pa": 10, "log10_collisions_with_a_site_per_second": [4.4, 4.4, 4.4, 4.3], "the_whole_molecule": {"vibrations": "calculated", "entropy_of_adsorption_J_per_mol_K_at_250_C_and_1_bar": -170, "desorption": {"log10_prefactor_per_second_at_250_C": 17.1, "arrhenius_activation_energy_eV_at_250_C": {"r²SCAN+rVV10": 0.55, "rev-vdW-DF2": 0.52, "optB88-vdW": 0.75, "HSE06-D3(BJ)": 0.65, "ωB97M-V": 0.59}, "log10_rate_constant_per_second": {"r²SCAN+rVV10": [10.5, 11.7, 12.6, 13.2], "rev-vdW-DF2": [10.8, 12.0, 12.8, "at once"], "optB88-vdW": [8.1, 9.9, 11.0, 11.8], "HSE06-D3(BJ)": [9.3, 10.8, 11.8, 12.5], "ωB97M-V": [10.0, 11.4, 12.3, 12.9], "spread": [2.7, 2.1, 1.8, null]}}, "log10_share_of_sites_taken_if_it_did_not_react": {"r²SCAN+rVV10": [-6.0, -7.3, -8.2, -8.8], "rev-vdW-DF2": [-6.4, -7.6, -8.5, -9.1], "optB88-vdW": [-3.7, -5.5, -6.6, -7.5], "HSE06-D3(BJ)": [-4.8, -6.4, -7.4, -8.2], "ωB97M-V": [-5.6, -7.0, -7.9, -8.6], "spread": [2.7, 2.1, 1.9, 1.6]}}, "reactions": [{"equation": "O–H* + BuCHCH₂ → O–(BuCHCH₂·H)*", "vibrations": "calculated", "over_its_transition_state_from_the_bound_molecule": {"log10_prefactor_per_second_at_250_C": 11.6, "arrhenius_activation_energy_eV_at_250_C": {"r²SCAN+rVV10": 1.74, "rev-vdW-DF2": 1.65, "optB88-vdW": 1.65, "HSE06-D3(BJ)": 1.9, "ωB97M-V": 1.93}, "log10_rate_constant_per_second": {"r²SCAN+rVV10": [-9.2, -5.2, -2.5, -0.5], "rev-vdW-DF2": [-8.1, -4.3, -1.8, 0.1], "optB88-vdW": [-8.1, -4.3, -1.7, 0.1], "HSE06-D3(BJ)": [-11.0, -6.7, -3.7, -1.6], "ωB97M-V": [-11.4, -7.0, -4.0, -1.8], "spread": [3.3, 2.7, 2.3, 1.9]}}, "log10_reverse_rate_constant_per_second": {"r²SCAN+rVV10": [-12.3, -7.3, -3.9, -1.4], "rev-vdW-DF2": [-10.3, -5.7, -2.6, -0.3], "optB88-vdW": [-10.2, -5.7, -2.5, -0.2], "HSE06-D3(BJ)": [-13.9, -8.6, -5.0, -2.4], "ωB97M-V": [-14.5, -9.1, -5.4, -2.7], "spread": [4.3, 3.4, 2.9, 2.5]}, "log10_chance_that_a_colliding_molecule_reacts_before_it_leaves": {"r²SCAN+rVV10": [-19.6, -16.9, -15.1, -13.7], "rev-vdW-DF2": [-18.9, -16.4, -14.6, -13.5], "optB88-vdW": [-16.2, -14.1, -12.7, -11.9], "HSE06-D3(BJ)": [-20.3, -17.5, -15.5, -14.1], "ωB97M-V": [-21.4, -18.4, -16.3, -14.7], "spread": [5.2, 4.3, 3.6, 2.8]}, "log10_rate_per_site_per_second_if_it_were_the_only_reaction": {"r²SCAN+rVV10": [-15.2, -12.5, -10.7, -9.4], "rev-vdW-DF2": [-14.5, -12.0, -10.2, -9.2], "optB88-vdW": [-11.7, -9.7, -8.4, -7.6], "HSE06-D3(BJ)": [-15.8, -13.1, -11.2, -9.8], "ωB97M-V": [-16.9, -14.0, -11.9, -10.4], "spread": [5.2, 4.3, 3.5, 2.8]}}, {"equation": "BuCHCH₂ → C₆H₁₂(CH₃)*, with what it took from the face in brackets", "vibrations": "calculated and estimated", "over_its_transition_state_from_the_bound_molecule": {"log10_prefactor_per_second_at_250_C": 11.6, "log10_rate_constant_per_second": {"r²SCAN+rVV10": [-30.6, -22.5, -17.0, -13.1], "rev-vdW-DF2": [-29.0, -21.2, -16.0, -12.2], "optB88-vdW": [-30.6, -22.5, -17.0, -13.1], "HSE06-D3(BJ)": [-32.2, -23.8, -18.1, -14.0], "ωB97M-V": [-33.3, -24.7, -18.9, -14.7], "spread": [4.3, 3.5, 2.9, 2.5]}}, "log10_rate_per_site_per_second_if_it_were_the_only_reaction": {"r²SCAN+rVV10": [-36.6, -29.9, -25.3, -21.9], "rev-vdW-DF2": [-35.4, -28.9, -24.4, -21.2], "optB88-vdW": [-34.2, -28.0, -23.7, -20.5], "HSE06-D3(BJ)": [-37.0, -30.2, -25.5, -22.2], "ωB97M-V": [-38.8, -31.7, -26.8, -23.2], "spread": [4.6, 3.7, 3.1, 2.7]}}]}, "run_times": ["placing of the adsorbate's starts, by geometry alone: 4 s on 4 vCPUs (AMD EPYC).", "relaxations with a learned potential, and not DFT, 2 runs (127 atoms): 3 to 41 s each on one shared H100.", "anneals by molecular dynamics, and relaxations with a learned potential, and not DFT, 3 runs (127 atoms): 24 to 59 s each on one shared H100.", "search for poses with the learned potential PET-MAD-S 1.6.0 and D3 (127 atoms): 1,878 s on 16 vCPUs (AMD EPYC).", "r²SCAN+rVV10 relaxation, with the learned potential PET-MAD choosing the steps, 12 runs (109 to 127 atoms): 42 to 162 s each on 16 vCPUs (AMD EPYC, Intel Xeon).", "r²SCAN+rVV10 single point, with a search for lower electronic states, 14 runs (109 to 127 atoms): 48 to 311 s each on 16 vCPUs (AMD EPYC, Intel Xeon).", "r²SCAN+rVV10 relaxation of a molecule in the DFT code, with the learned potential PET-MAD choosing the steps (18 atoms): 27 s on 8 vCPUs (AMD EPYC).", "r²SCAN+rVV10 single point of a molecule in the DFT code, with a search for lower electronic states (18 atoms): 48 s on 8 vCPUs (AMD EPYC).", "search for the step's paths with the learned potential PET-MAD and D3(BJ) (127 atoms): 4,874 s on 16 vCPUs (AMD EPYC).", "first guesses at the step's saddles with the learned potential PET-MAD and D3(BJ) (127 atoms): 641 s on 16 vCPUs (AMD EPYC).", "searches for saddles and their ends with a learned potential, and not DFT, 3 runs (127 atoms): 42 to 112 s each on one shared H100.", "turning groups about their bonds, with no energies: 3 s on 4 vCPUs (AMD EPYC).", "checks of the proposed structures with the learned potential PET-MAD and D3(BJ) (127 atoms): 149 s on 8 vCPUs (AMD EPYC).", "r²SCAN+rVV10 search for saddles and their ends in the DFT code, with the learned potential PET-MAD choosing the steps, 2 runs (127 atoms): 734 to 1,201 s each on 32 vCPUs (AMD EPYC, Intel Xeon).", "rev-vdW-DF2 single point of a molecule in the DFT code, with a search for lower electronic states (18 atoms): 37 s on 8 vCPUs (Intel Xeon).", "optB88-vdW single point of a molecule in the DFT code, with a search for lower electronic states (18 atoms): 38 s on 8 vCPUs (Intel Xeon).", "HSE06-D3(BJ) single point of a molecule in the DFT code, with a search for lower electronic states (18 atoms): 50 s on 8 vCPUs (Intel Xeon).", "ωB97M-V single point of a molecule in the DFT code, with a search for lower electronic states (18 atoms): 172 s on 8 vCPUs (Intel Xeon).", "rev-vdW-DF2 single point, with a search for lower electronic states, 2 runs (109 to 127 atoms): 34 to 45 s each on 16 vCPUs (AMD EPYC).", "optB88-vdW single point, with a search for lower electronic states, 2 runs (109 to 127 atoms): 43 to 64 s each on 16 vCPUs (AMD EPYC).", "HSE06-D3(BJ) single point, with a search for lower electronic states (109 atoms): 16 s on one H200.", "ωB97M-V single point, with a search for lower electronic states (109 atoms): 32 s on one H200.", "rev-vdW-DF2 single points on 3 structures in the DFT code, with a search for lower electronic states, 2 runs (127 atoms): 134 to 387 s each on 16 vCPUs (AMD EPYC, Intel Xeon).", "optB88-vdW single points on 3 structures in the DFT code, with a search for lower electronic states, 2 runs (127 atoms): 338 to 373 s each on 16 vCPUs (Intel Xeon).", "HSE06-D3(BJ) single points on 3 structures in the DFT code, with a search for lower electronic states, 2 runs (127 atoms): 1,668 to 1,782 s each on 16 vCPUs (Intel Xeon).", "ωB97M-V single points on 3 structures in the DFT code, with a search for lower electronic states, 2 runs (127 atoms): 1,526 to 6,129 s each on 16 vCPUs (AMD EPYC, Intel Xeon).", "r²SCAN+rVV10 force constants by finite differences in the DFT code, 7 runs (109 to 127 atoms): 140 to 1,779 s each on 16 vCPUs (AMD EPYC, Intel Xeon).", "r²SCAN+rVV10 force constants by finite differences in the DFT code (18 atoms): 1,790 s on 8 vCPUs (Intel Xeon).", "HSE06-D3(BJ) single point, with a search for lower electronic states (127 atoms): 204 s on 16 vCPUs (AMD EPYC).", "ωB97M-V single point, with a search for lower electronic states (127 atoms): 520 s on 16 vCPUs (AMD EPYC)."]}